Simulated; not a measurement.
{"formula": "Mn2Ge", "space_group": "P6_3/mmc", "property": "dilute substitutional solute", "of": {"solute": "As"}, "method": {"name": "r²SCAN supercell, relaxed in a fixed cell and corrected for its strain", "program": "dft", "known_error": "In pure non-magnetic metals, plain r²SCAN missed 22 measured heats of solution by 0.13 eV on average and up to 0.5, 32 changes of volume by 0.6 Å³ and up to 3.8, with transition metals' the worst, and 18 bindings with a vacancy by 0.07 eV and up to 0.2, and all three heats at saturation were 0.3 to 0.7 eV too high; no compound was checked; no magnet was checked in this functional."}, "notes": ["One atom of As took the place of one of Ge or Mn in an antiferromagnetic supercell of 72 atoms that repeats every 10.2 Å, and the atoms were relaxed in the fixed cell. Each of five unlike sites was calculated.", "An element's sites are numbered in the order in which the structure lists them.", "The remaining notes are on the crystal's structure and ground state.", "A real form can lie above another if it is made at high pressure or temperature. DFT can also misrank two forms, as r²SCAN puts rutile above anatase, and hcp Co above bcc.", "A non-collinear magnetic order, of which none was calculated, may be lower.", "r²SCAN can give a metal moments that are too large, or that the real one lacks, and can choose the wrong order.", "r²SCAN's large moments on Mn made several metals' volumes over 5% too large in our tests."], "caution": "The crystal's structure or ground state is in some doubt; see the notes after the results.", "structure": {"cell": {"a": 4.326, "c": 5.338}, "sites": [["Mn", "2a", 0, 0, 0], ["Mn", "2c", "1/3", "2/3", 0.25], ["Ge", "2d", "1/3", "2/3", 0.75]], "relaxed_in": "r²SCAN", "starting_structure": "a calculated one from the Materials Project"}, "values": {"replaces": "Ge", "heat_of_solution_from_its_element_eV": -0.44, "chemical_potential_of_the_replaced_atom_for_that_heat_from_its_element_eV": -0.36, "heat_of_solution_at_saturation_eV": 0.5, "change_of_volume_Å3_per_solute_atom": 1.4}, "ground_state": {"method": "r²SCAN", "program": "dft", "energy_above_hull_meV_per_atom": 29, "magnetic_order": "antiferromagnetic"}, "notes_on_the_results": {"notes": ["Its heat of solution on Ge is −0.44 eV, counted from black As (space group Cmce, not its usual form), so dissolving it gives off heat. By these energies the host lies above a mixture of other phases, and so can't grow in equilibrium. The conditions that those would set stand in for its growth, with a chemical potential, counted from the element at 0 K, of −0.36 eV for Ge. The heat would be −0.35 eV on Ge, 1.57 eV on Mn1, 1.80 eV on Mn2 and 2.14 eV on Mn2. At saturation the heat on Ge is 0.50 eV, with chemical potentials, counted from the elements at 0 K, of −0.94 eV for As and −0.36 eV for Ge, in equilibrium with solid Mn₅Ge₃ from the Materials Project, solid Mn₅Ge₂ from the Materials Project and solid Mn₃As₂ from our own calculations. That heat depends on how stable solid Mn₃As₂ really is, for which only a predicted structure was used. The higher the heat at saturation, the less dissolves. The host lies 29 meV per atom above its competing phases of other formulas, and is taken as level with them for the chemical potentials, which is a convention: setting them by the host and some of those phases could move a heat by many times that much.", "With the As on Ge, relaxing moves the nearest atoms: 11 Mn by 0.01 Å outwards on average. The As stays on the site, and as nearest neighbours has 11 Mn at 2.45 to 2.94 Å. By the cell's stress and the host's bulk modulus, each atom of As would swell the crystal by 1.4 Å³, or 10% of a mean atom's volume. The As has next to no moment.", "On Ge the As would change the volume by +1.7 Å³, has next to no moment, and has 11 Mn at 2.46 to 2.88 Å. On Mn1 it would change the volume by +8.7 Å³, has next to no moment, and has 8 Mn at 2.54 to 2.96 Å and 6 Ge at 2.77 to 3.20 Å. On Mn2 it would change the volume by +10.2 Å³, has next to no moment, and has 5 Ge at 2.59 to 2.74 Å and 6 Mn at 2.71 to 3.01 Å. On Mn2 it would change the volume by +7.2 Å³, has a moment of 0.13 μB, and has 5 Ge at 2.61 to 2.75 Å and 6 Mn at 2.75 to 2.80 Å.", "No site between the atoms was calculated. Each cell was relaxed again after the As had been pushed 0.3 Å off its place, so that no symmetry could hold it. That gained no more than 0.02 eV. A lower form may still have been missed. Zero-point motion and the entropy of vibrations are left out.", "The remaining notes are on the crystal's structure and ground state.", "Another structure of this formula, one built by analogy with a form of Ni₂Ge, in space group Pnma, lies 15 meV per atom below the crystal.", "In its magnetic order, a distortion strains the crystal by up to 0.6% and shifts atoms by up to 0.03 Å, which is averaged out in the structure that is given."]}, "run_times": {"this_property": ["Choice of a supercell: 2 s on 16 vCPUs (AMD EPYC).", "r²SCAN single point (12 atoms, 1,080 k-points, spin-polarised): 52 s on 16 vCPUs (AMD EPYC).", "r²SCAN single point, 6 runs (spin-polarised): from 46 s (12 atoms, 1,080 k-points) to 9.2 min (72 atoms, 180 k-points) on 16 vCPUs (AMD EPYC), summing to 33 min.", "r²SCAN single point (72 atoms, 180 k-points, spin-polarised): 9.6 min on 32 vCPUs (Intel Xeon).", "r²SCAN relaxation in a fixed cell, 15 runs (72 atoms, 18 k-points, spin-polarised): from 2.0 min (4 steps) to 5.3 min (7 steps) on 16 vCPUs (AMD EPYC), summing to 50 min.", "Together these used 28 vCPU-hours.", "Its runs, timed or not, include those on the perfect crystal, but not any shared ones behind its elements' energies and its competing phases."]}}